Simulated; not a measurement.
{"formula": "PbTe", "space_group": "Fm-3m", "property": "Bader charges", "method": {"name": "r²SCAN+rVV10, with Bader's analysis of the density", "program": "our DFT code", "known_error": "In our tests on over 100 crystals, our DFT code's and VASP's mean charges of an element differed by 0.01 e in the median, and by about 0.3 e at most, in perchlorates, where our DFT code's match a calculation with all the electrons."}, "notes": ["A Bader charge is not an oxidation state: in a salt it's usually smaller, and in an alloy it also counts how the atoms share the space.", "Our own script averages the atoms' charges, and gives any maximum of the density on a bond between two like atoms of a non-metal or metalloid to those atoms.", "The values leave out spin–orbit coupling.", "The remaining notes are on the crystal's structure and ground state.", "The ground state's two gaps alone don't show whether spin–orbit coupling has inverted the bands.", "Without spin–orbit coupling, the gap in r²SCAN+rVV10 of a compound of Pb, Bi or Po can be far wider than the real one, as it is in PbTe and Bi₂Te₃.", "With spin–orbit coupling a gap in r²SCAN+rVV10 is usually too narrow, unless the bands are inverted, so it needn't be nearer the real one than the gap without."], "values": {"mean_charges_e": {"Pb": 0.77, "Te": -0.77}, "mean_basin_volumes_Å3": {"Pb": 27.7, "Te": 40.7}}, "structure": {"cell": {"a": 6.492}, "sites": [["Pb", "4a", 0, 0, 0], ["Te", "4b", 0.5, 0.5, 0.5]], "relaxed_in": "r²SCAN+rVV10", "starting_structure": "a measured one from the Crystallography Open Database"}, "ground_state": {"method": "r²SCAN+rVV10", "program": "our DFT code", "energy_above_hull_meV_per_atom": 0, "magnetic_order": "none"}, "run_times": {"this_property": ["Our DFT code, r²SCAN+rVV10 single point with Bader charges (2 atoms, 8×8×8 k-mesh): 3 s on 4 vCPUs (AMD EPYC)."]}}